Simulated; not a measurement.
{"formula": "YCo4Ge6", "space_group": "I-42m", "property": "Bader charges", "method": {"name": "r²SCAN, with Bader's analysis of the density", "program": "our DFT code", "known_error": "In our tests on over 100 crystals, our DFT code's and VASP's mean charges of an element differed by 0.01 e in the median, and by about 0.3 e at most, in perchlorates, where our DFT code's match a calculation with all the electrons."}, "notes": ["A Bader charge is not an oxidation state: in a salt it's usually smaller, and in an alloy it also counts how the atoms share the space.", "Our own script averages the atoms' charges, and gives any maximum of the density on a bond between two like atoms of a non-metal or metalloid to those atoms.", "Electrons between the atoms, as in an electride, count as an atom's unless the density has a maximum there.", "The remaining notes are on the crystal's structure and ground state.", "r²SCAN puts the magnetic metals Cr, Fe and Co too low in energy beside many of their compounds, so one that has been made can seem unstable, most of all where that element is among its competing phases."], "values": {"mean_charges_e": {"Y": 1.73, "Co": -0.34, "Ge": -0.06}, "mean_basin_volumes_Å3": {"Y": 14.4, "Co": 12.4, "Ge": 16.9}}, "structure": {"cell": {"a": 6.238, "c": 8.497}, "sites": [["Y", "2a", 0, 0, 0], ["Co", "8i", 0.1747, 0.1747, 0.4142], ["Ge", "4c", 0, 0.5, 0], ["Ge", "8i", 0.1777, 0.1777, 0.6959]], "relaxed_in": "r²SCAN", "starting_structure": "a calculated one from the Alexandria database"}, "ground_state": {"method": "r²SCAN", "program": "our DFT code", "energy_above_hull_meV_per_atom": 18, "magnetic_order": "none"}, "run_times": {"this_property": ["Our DFT code, r²SCAN single point with Bader charges (11 atoms, 8×8×8 k-mesh): 49 s on 4 vCPUs (AMD EPYC)."]}}